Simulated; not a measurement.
{"formula": "C2H2Cl4", "space_group": "P2_12_12_1", "property": "Bader charges", "method": {"name": "r²SCAN+rVV10, with Bader's analysis of the density", "program": "our DFT code", "known_error": "In our tests on over 100 crystals, our DFT code's and VASP's mean charges of an element differed by 0.01 e in the median, and by about 0.3 e at most, in perchlorates, where our DFT code's match a calculation with all the electrons."}, "notes": ["A Bader charge is not an oxidation state: in a salt it's usually smaller, and in an alloy it also counts how the atoms share the space.", "Our own script averages the atoms' charges, and gives any maximum of the density on a bond between two like atoms of a non-metal or metalloid to those atoms.", "The remaining notes are on the crystal's structure and ground state.", "In a crystal of molecules, the gap in r²SCAN+rVV10 was typically 35 to 45% narrower than by G₀W₀ in our tests."], "values": {"mean_charges_e": {"C": 0.26, "H": 0.15, "Cl": -0.21}, "mean_basin_volumes_Å3": {"C": 7.0, "H": 5.4, "Cl": 28.6}}, "structure": {"cell": {"a": 8.589, "b": 10.265, "c": 12.637}, "sites": [["C", "4a", 0.2251, 0.0853, 0.2909], ["C", "4a", 0.2263, 0.3485, 0.7641], ["C", "4a", 0.2507, 0.1589, 0.3941], ["C", "4a", 0.252, 0.4218, 0.8675], ["H", "4a", 0.1515, 0.7744, 0.8844], ["H", "4a", 0.165, 0.4998, 0.354], ["H", "4a", 0.1646, 0.6958, 0.2389], ["H", "4a", 0.1692, 0.968, 0.771], ["Cl", "4a", 0.0715, 0.9703, 0.2997], ["Cl", "4a", 0.0783, 0.4931, 0.9163], ["Cl", "4a", 0.0865, 0.2543, 0.4303], ["Cl", "4a", 0.0863, 0.2225, 0.7766], ["Cl", "4a", 0.1694, 0.4608, 0.6641], ["Cl", "4a", 0.1647, 0.6845, 0.4628], ["Cl", "4a", 0.1897, 0.1976, 0.187], ["Cl", "4a", 0.1994, 0.953, 0.9959]], "relaxed_in": "r²SCAN+rVV10", "starting_structure": "a measured one from the Crystallography Open Database"}, "ground_state": {"method": "r²SCAN+rVV10", "program": "our DFT code", "energy_above_hull_meV_per_atom": 85, "magnetic_order": "none"}, "notes_on_the_results": {"notes": ["The remaining notes are on the crystal's structure and ground state.", "Its volume ends 7% smaller than in the measured structure from which it began. The calculation leaves out thermal and zero-point expansion."]}, "run_times": {"this_property": ["Our DFT code, r²SCAN+rVV10 single point with Bader charges (64 atoms, 36 k-points): 72 s on 16 vCPUs (Intel Xeon)."]}}